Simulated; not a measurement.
{"formula": "Cm2Zr2O7", "space_group": "Fd-3m", "property": "relaxed structure and formation energy", "method": {"name": "r²SCAN", "program": "dft", "known_error": "On compounds of Pa to Cm in our tests, with or without rVV10, it missed over 50 measured formation enthalpies by 0.07 to 0.08 eV per atom and 147 volumes by 2.2% on average."}, "notes": ["DFT took every step of the relaxation. No distortion of lower symmetry was looked for, except any that an order of spins or orbitals brings, so the crystal may be unstable against one.", "The values with spin–orbit coupling rest on a further run, with no atom moved and the spins started along c. All the others leave it out. With Pa to Cm we haven't tested the coupling's effect on the formation energy against measurement, and it can differ much between functionals and between programs.", "The hull is built from a list of measured and predicted phases of these elements, in the same method. Most of those were relaxed by a learned potential and then loosely by DFT, which in a few left the potential's cell as it was.", "In our tests the cohesive energies of 22 transition metals missed by 0.4 eV per atom on average, and a compound carries its elements' errors in proportion.", "In our tests the cohesive energies of Th to Cm missed by up to 1 eV per atom.", "The density takes Cm's mass number as 247.", "A label such as O1 counts that element's sites, in the structure's order.", "Our list of phases has no other structure of this formula, so none was compared.", "Nearly all the compounds of Cm from which the hull is built are copies of like elements' compounds, so a missing competing phase is likelier than usual.", "Curium has no stable isotope, so this crystal is radioactive.", "The gap in r²SCAN is typically 20 to 30% too narrow, by our tests.", "With spin–orbit coupling a gap in r²SCAN is usually too narrow, so it needn't be nearer the real one than the gap without.", "r²SCAN can choose the wrong magnetic order, or give one to a crystal that really has none."], "structure": {"origin_choice": 2, "cell": {"a": 10.676}, "sites": [["Cm", "16c", 0, 0, 0], ["Zr", "16d", 0.5, 0.5, 0.5], ["O", "8a", 0.125, 0.125, 0.125], ["O", "48f", 0.415, 0.125, 0.125]], "relaxed_in": "r²SCAN", "before_relaxation": {"source": "a guess, made by putting other elements into another crystal's structure, with its cell estimated from like compounds, by learned potentials and a fit to DFT's volumes", "space_group": "Fd-3m", "origin_choice": 2, "cell": {"a": 10.67}, "sites": [["Cm", "16c", 0, 0, 0], ["Zr", "16d", 0.5, 0.5, 0.5], ["O", "8a", 0.125, 0.125, 0.125], ["O", "48f", 0.4146, 0.125, 0.125]]}}, "values": {"formation_energy_eV_per_atom": -3.662, "energy_above_hull_meV_per_atom": 0, "cohesive_energy_eV_per_atom": 7.19, "band_gap_eV": 2.82, "gap_is_direct": false, "least_direct_gap_eV": 2.92, "density_g_per_cm3": 8.61, "volume_Å3_per_atom": 13.83, "magnetic_order": "antiferromagnetic", "kind_of_order_is_decided_in_this_method": true, "net_moment_μB_per_formula_unit": 0.0, "formation_energy_with_spin_orbit_eV_per_atom": -3.645, "band_gap_with_spin_orbit_eV": 2.41, "dimensions_of_bonding": 3, "is_polar": false, "nearest_neighbours_Å": {"Zr–O": 2.09, "Cm–O": 2.31}, "neighbours": {"Cm": "8 O (2 at 2.31 and 6 at 2.58 Å)", "Zr": "6 O at 2.09 Å [ZrO₆ octahedron, angles 82 to 98°]", "O1": "4 Cm at 2.31 Å", "O2": "2 Zr at 2.09 Å (129° apart) and 2 Cm at 2.58 Å"}, "shortest_distances_of_other_pairs_Å": {"Cm–Cm": 3.77, "Cm–Zr": 3.77, "Zr–Zr": 3.77}, "lowest_mixture_of_other_formulas": [{"formula": "Cm4Zr3O12", "space_group": "P-1", "share_of_atoms": 0.864, "formation_energy_eV_per_atom": -3.643, "structure_is_by_analogy": true}, {"formula": "ZrO2", "space_group": "P2_1/c", "share_of_atoms": 0.136, "formation_energy_eV_per_atom": -3.742, "structure_is_from": "the Materials Project"}], "energy_above_that_mixture_meV_per_atom": -5}, "notes_on_the_results": {"notes": ["Through its 8 O, Cm shares edges with 6 Cm and 6 Zr. Through its 6 O, Zr shares edges with 6 Cm, and corners with 6 Zr (Zr–O–Zr 129°).", "The formation energy is relative to antiferromagnetic distorted double hcp Cm, ω-Zr (lower in r²SCAN than its usual form) and O₂ molecules.", "The relaxed crystal is itself among the listed phases, one built by analogy with a form of Ce₂Zr₂O₇.", "The band gap is indirect, from X to Γ. The least direct gap lies at Γ."]}, "run_times": {"relaxation_and_ground_state": ["r²SCAN single point, 6 runs (22 atoms, spin-polarised): from 25 s (3×3×3 k-mesh, light settings) to 64 s (5×5×5 k-mesh) on 4 vCPUs (Intel Xeon), summing to 3.8 min.", "r²SCAN single point, 3 runs (spin-polarised): from 14 s (44 atoms, 32 k-points, light settings) to 37 s (22 atoms, 5×5×5 k-mesh) on 16 vCPUs, summing to 79 s.", "r²SCAN relaxation (22 atoms, 3×3×3 k-mesh, spin-polarised, 4 steps): 81 s on 4 vCPUs (Intel Xeon).", "r²SCAN single point with band energies, 3 runs (22 atoms, spin-polarised): from 11 s (3×3×3 k-mesh, bands at 12 k-points) to 72 s (5×5×5 k-mesh, bands at 53 k-points) on 16 vCPUs, summing to 1.7 min.", "r²SCAN+SOC single point with band energies, 2 runs (22 atoms, 3×3×3 k-mesh): 58 s (bands at 12 k-points) and 9.7 min (with a search for the band edges over many further k-points) on 16 vCPUs.", "Together these used 4.0 vCPU-hours."]}}